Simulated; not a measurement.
{"material": "amorphous Al₉₀La₁₀", "nominal_atomic_percent": {"Al": 90.0, "La": 10.0}, "how_its_cells_were_made": "The learned potential PET-MAD-S 1.6 cooled 6 melts of about 100 atoms (starting temperature 1400 to 1700 K) at 16 to 18 K/ps, with its pressure corrected to DFT's, to 45% of their starting temperature, and then to 300 K in a few ps. VASP, in r²SCAN at one k-point, without spin, then relaxed each glass's atoms and volume at 0 K. So fast a quench leaves more disorder than a real glass has, and the composition may really crystallise or unmix.", "cell": "Number 3 of 6. One cell's values scatter about the glass's.", "atoms_in_the_cell": {"Al": 90, "La": 10}, "structure": {"method": "A learned potential's quench, relaxed in r²SCAN by VASP.", "cubic_cell_side_angstrom": 12.387, "positions_angstrom": {"Al": [[5.0, 11.75, 7.77], [5.17, 8.59, 4.74], [8.34, 11.16, 0.69], [3.99, 9.33, 9.67], [11.78, 0.23, 6.08], [5.89, 9.3, 7.19], [10.96, 6.89, 7.7], [5.61, 5.21, 10.11], [9.06, 3.69, 11.14], [1.41, 12.38, 1.72], [6.82, 7.43, 8.9], [9.94, 10.7, 5.1], [9.39, 7.88, 9.62], [12.1, 5.23, 3.75], [3.92, 0.25, 0.55], [11.46, 3.49, 9.35], [9.63, 12.11, 10.86], [8.73, 9.0, 7.08], [8.33, 3.44, 4.97], [5.97, 4.29, 5.74], [11.31, 0.26, 3.36], [1.01, 4.45, 1.32], [7.97, 6.17, 11.16], [3.1, 8.31, 12.38], [10.75, 5.81, 10.71], [7.16, 11.31, 5.82], [11.14, 12.14, 0.7], [0.15, 10.41, 7.44], [0.97, 5.57, 8.39], [11.5, 7.67, 2.87], [10.92, 1.94, 11.5], [3.86, 0.41, 3.26], [9.57, 6.07, 5.39], [3.33, 3.6, 6.54], [3.3, 6.64, 10.34], [6.68, 4.08, 2.9], [1.53, 5.37, 5.83], [7.73, 8.66, 0.31], [5.04, 6.08, 3.85], [3.51, 1.49, 8.52], [5.44, 3.35, 8.17], [4.37, 12.09, 10.4], [10.78, 4.43, 0.8], [9.73, 7.03, 0.85], [3.06, 4.07, 9.4], [10.23, 9.48, 11.86], [12.36, 6.85, 0.42], [10.25, 2.24, 6.98], [0.43, 9.6, 0.85], [3.19, 10.26, 1.94], [1.89, 7.62, 2.26], [4.22, 11.04, 5.25], [4.71, 2.51, 11.09], [11.58, 4.44, 6.58], [12.29, 11.31, 10.88], [10.74, 2.95, 4.08], [11.68, 0.62, 8.88], [6.55, 1.31, 4.05], [4.62, 1.34, 5.9], [2.15, 12.29, 6.61], [1.02, 2.49, 7.74], [0.93, 7.88, 6.74], [2.71, 7.59, 4.72], [7.03, 6.9, 6.11], [2.48, 5.18, 3.47], [5.53, 2.06, 1.6], [12.12, 2.13, 1.56], [9.11, 0.87, 4.99], [5.3, 10.3, 0.13], [9.3, 12.02, 7.51], [4.3, 3.2, 3.84], [7.08, 6.26, 1.33], [6.77, 3.84, 12.35], [5.72, 10.67, 2.95], [7.3, 1.63, 6.89], [2.87, 9.69, 7.13], [6.41, 1.21, 9.42], [8.17, 11.55, 3.27], [11.01, 8.33, 5.46], [10.47, 10.19, 2.34], [10.5, 10.23, 9.13], [5.18, 8.12, 1.91], [2.39, 10.78, 11.69], [2.77, 2.39, 1.65], [2.01, 11.47, 9.13], [9.06, 1.73, 9.3], [5.63, 7.7, 11.41], [6.54, 0.51, 12.03], [1.08, 5.11, 11.07], [9.25, 5.15, 2.87]], "La": [[1.62, 1.76, 11.12], [0.96, 10.29, 4.25], [8.8, 1.91, 1.73], [4.1, 6.52, 7.38], [7.21, 10.38, 9.93], [8.41, 4.7, 8.16], [1.33, 2.25, 4.54], [0.69, 8.39, 9.98], [4.02, 5.2, 0.73], [8.19, 8.4, 3.57]]}}, "density": {"method": "The volume that VASP's r²SCAN gave after the learned potential's quench.", "known_error": "Against 31 measured amorphous metals it was 3% high on average, and its root-mean-square error in a change was 9%.", "g_per_cm3": 3.34}, "resistivity": {"method": "Calculated by the Kubo–Greenwood formula, in r²SCAN without spin, by our plane-wave PAW DFT code, at 500 eV on a shifted 3×3×3 mesh. The formula's delta function is broadened to a half-width of 0.1 eV at 1/e of its height. The conductivity is averaged over the axes. The structure is VASP's relaxed one, with no thermal motion, so the temperature enters only by the Fermi function. Spin–orbit coupling, localisation beyond the cell, and a real sample's impurities, voids and surfaces are left out.", "known_error": "It narrowly missed our bar on 93 measured amorphous metals with under 40% of Mn, Fe and Co. It was about 10% low on average, and the root-mean-square error of the logarithm was 26% (32% among films), against 53% for one constant. By a split made afterwards, the 71 that are based on transition metals give 21% against 28%, with 83% of clearly different pairs in the right order, where our bar is 85%. All ten that measure over 300 µΩ cm came out at 0.4 to 0.7 of that. Only one of the 93 held nitrogen, and none was a boride or phosphide of an early transition metal.", "cautions": ["Some of these results are doubtful; see the notes after them."], "at_300_k_microohm_cm": 63.2, "at_other_broadenings_microohm_cm": {"0.05 eV": 75.3, "0.2 eV": 59.0, "0.4 eV": 60.2}, "notes_on_the_results": {"cautions": ["In this cell, the program found no broadening at which the conductivity is level at 300 K.", "Among the 16 checked alloys that were calculated at under 100 µΩ cm, one constant did nearly as well as this method (27% against 24%), and so good a conductor can need a larger cell."]}}, "density_of_states": {"method": "Our sums over the same levels, in r²SCAN without spin, by our plane-wave PAW DFT code, each broadened by exp(−x²/s²) with s = 0.15 eV, and counting both spins.", "known_error": "It wasn't checked against measurements. A measured Sommerfeld coefficient is larger than the bare one, by the electrons' coupling to vibrations and spins.", "at_the_fermi_level_per_ev_and_atom": 0.42}, "run_times": ["r²SCAN ground state and Kubo–Greenwood sums in our DFT code (100 atoms): 89 s on 16 vCPUs (AMD EPYC)."]}